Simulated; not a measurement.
{"material": "BiOI on WS₂", "family": "stacked monolayers of unlike semiconductors", "design": {"first": "WS2", "second": "BiOI"}, "what": "The band offsets of one monolayer on another. The barrier for an electron is the second sheet's conduction edge less the first's, and for a hole the first's valence edge less the second's. Where a sheet's two faces are of different elements, the one named last faces the other sheet. A polar sheet's free structure may be given either way up. No sheet's stability was tested. Structures are Cartesian, in Å.", "method": "Each free sheet is relaxed in r²SCAN+rVV10 within its structure type, after a rough relaxation in PBEsol. Its band edges against the vacuum are HSE06's, with r²SCAN's shift by spin–orbit coupling. A slightly strained common cell, relaxed in r²SCAN+rVV10, adds the dipole that joining makes. It stands for a twisted or incommensurate stack, on which the spacing and binding depend. The sheets' mixing of states and screening of each other are left out, as are excitons, and an alloy is one ordered cell. All is in VASP, without spin polarisation.", "check_against_measurements": {"summary": "No barrier for electrons was scored against a measurement in this family. Five between dichalcogenides of Mo, W or Pt were missed by 0.07 eV on average (Baranowski 2017, Li 2021, Catanzaro 2023, Zhao 2024, Zhang 2025). The one that was found for another sheet, from MoS₂ into BN, is converted from two measurements for holes that disagree (Xing 2020, Huberich 2026), and the calculation is 1.3 eV under their mean. The barrier for holes failed its check, mostly through doubtful measurements that it missed by up to 2.8 eV, as from WSe₂ into SnS₂ (Zribi 2019). It was 0.4 to 0.5 eV too small into BN from three dichalcogenides (Ulstrup 2019, Sushko 2020, Magorrian 2022), and 0.4 too large from MoSe₂ into PbI₂ (Xiao 2020). From WS₂ into GaS it is 0.97 eV, against 0.58 for stoichiometric GaS and 0.92 for a sulphur-poor film (Lu 2021). The least change below is a guess from those misses. No binding energy was checked.", "properties": {"barrier for electrons": {"bar": "unchecked", "least_change_taken_as_resolved": "0.6 eV"}}, "failed": {"barrier for holes": "an error in a change of 1.12 eV, against a bar of 0.35 and 1.07 for predicting no change, mostly through three doubtful measurements among nine"}}, "first": {"name": "WS2", "formula": "WS2", "structure_type": "trigonal prisms, like MoS₂", "edges_against_the_facing_vacuum_eV": {"r2SCAN": {"valence": -5.894, "conduction": -3.929}, "HSE06": {"valence": -6.093, "conduction": -3.777}, "HSE06_with_spin_orbit_shift": {"valence": -5.878, "conduction": -3.834}}, "edges_in_this_cell's_zone": ["K", "K"], "gap_eV": 2.044, "least_direct_gap_eV": 2.044, "vacuum_rise_from_far_to_facing_side_eV": -0.0, "before_relaxing": {"symbols": ["S", "W", "S"], "cell": [[3.1702, 0.0, 0.0], [-1.5851, 2.745474, 0.0], [0.0, 0.0, 17.166287]], "positions": [[0.0, 1.830316, 7.0], [0.0, 0.0, 8.583144], [0.0, 1.830316, 10.166287]]}, "relaxed": {"symbols": ["S", "W", "S"], "cell": [[3.173337, 0.0, 0.0], [-1.586668, 2.74819, 0.0], [0.0, 0.0, 17.126216]], "positions": [[-0.0, 1.832127, 7.0], [-0.0, 0.0, 8.563108], [-0.0, 1.832127, 10.126216]]}}, "second": {"name": "BiOI", "formula": "BiOI", "structure_type": "square, like PbFCl", "edges_against_the_facing_vacuum_eV": {"r2SCAN": {"valence": -6.579, "conduction": -4.633}, "HSE06": {"valence": -6.897, "conduction": -4.55}, "HSE06_with_spin_orbit_shift": {"valence": -6.764, "conduction": -4.75}}, "edges_in_this_cell's_zone": ["0.72 Å⁻¹ from Γ", "Γ"], "gap_eV": 2.015, "least_direct_gap_eV": 2.223, "vacuum_rise_from_far_to_facing_side_eV": 0.0, "before_relaxing": {"symbols": ["I", "Bi", "O", "O", "Bi", "I"], "cell": [[3.876, 0.0, 0.0], [0.0, 3.876, 0.0], [0.0, 0.0, 19.9368]], "positions": [[0.0, 1.938, 7.0], [1.938, 0.0, 8.76], [0.0, 0.0, 9.9684], [1.938, 1.938, 9.9684], [0.0, 1.938, 11.1768], [1.938, 0.0, 12.9368]]}, "relaxed": {"symbols": ["I", "Bi", "O", "O", "Bi", "I"], "cell": [[3.985618, 0.0, 0.0], [0.0, 3.985618, 0.0], [0.0, 0.0, 20.15676]], "positions": [[0.0, 1.992809, 7.0], [1.992809, 0.0, 8.855105], [0.0, 0.0, 10.07838], [1.992809, 1.992809, 10.07838], [0.0, 1.992809, 11.301655], [1.992809, 0.0, 13.15676]]}}, "alignment": "type II, with electrons in BiOI and holes in WS₂, 1.08 eV apart", "barriers_from_first_into_second_eV": {"electron": -0.964, "hole": 0.935}, "stack": {"principal_strains": [[0.0024, -0.0164], [0.0173, -0.0024]], "spacing_A": 3.614, "rigid_binding_meV_per_A2": 14.2, "rise_of_second_sheet_by_the_dipole_eV": -0.049, "before_relaxing": {"symbols": ["S", "W", "S", "S", "W", "S", "S", "W", "S", "S", "W", "S", "S", "W", "S", "S", "W", "S", "S", "W", "S", "S", "W", "S", "S", "W", "S", "S", "W", "S", "S", "W", "S", "S", "W", "S", "S", "W", "S", "S", "W", "S", "S", "W", "S", "I", "Bi", "O", "O", "Bi", "I", "I", "Bi", "O", "O", "Bi", "I", "I", "Bi", "O", "O", "Bi", "I", "I", "Bi", "O", "O", "Bi", "I", "I", "Bi", "O", "O", "Bi", "I", "I", "Bi", "O", "O", "Bi", "I", "I", "Bi", "O", "O", "Bi", "I", "I", "Bi", "O", "O", "Bi", "I"], "cell": [[11.357641, 0.0, 0.0], [-0.221657, 11.355479, 0.0], [0.0, 0.0, 26.819976]], "positions": [[4.108413, 9.336728, 7.0], [2.821824, 10.598447, 8.563108], [4.108413, 9.336728, 10.126216], [7.151895, 8.579696, 7.0], [5.865306, 9.841415, 8.563108], [7.151895, 8.579696, 10.126216], [10.195376, 7.822664, 7.0], [8.908787, 9.084384, 8.563108], [10.195376, 7.822664, 10.126216], [1.881217, 7.065632, 7.0], [0.594627, 8.327352, 8.563108], [1.881217, 7.065632, 10.126216], [4.924698, 6.3086, 7.0], [3.638109, 7.57032, 8.563108], [4.924698, 6.3086, 10.126216], [7.96818, 5.551568, 7.0], [6.68159, 6.813288, 8.563108], [7.96818, 5.551568, 10.126216], [11.011661, 4.794536, 7.0], [9.725072, 6.056256, 8.563108], [11.011661, 4.794536, 10.126216], [2.697501, 4.037504, 7.0], [1.410912, 5.299224, 8.563108], [2.697501, 4.037504, 10.126216], [5.740983, 3.280472, 7.0], [4.454394, 4.542192, 8.563108], [5.740983, 3.280472, 10.126216], [8.784464, 2.52344, 7.0], [7.497875, 3.78516, 8.563108], [8.784464, 2.52344, 10.126216], [0.470304, 1.766408, 7.0], [10.541357, 3.028128, 8.563108], [0.470304, 1.766408, 10.126216], [3.513786, 1.009376, 7.0], [2.227197, 2.271096, 8.563108], [3.513786, 1.009376, 10.126216], [6.557268, 0.252344, 7.0], [5.270678, 1.514064, 8.563108], [6.557268, 0.252344, 10.126216], [9.379092, 10.850791, 7.0], [8.31416, 0.757032, 8.563108], [9.379092, 10.850791, 10.126216], [1.064932, 10.093759, 7.0], [0.0, 0.0, 8.563108], [1.064932, 10.093759, 10.126216], [10.1094, 7.267175, 19.819976], [7.26999, 7.267175, 17.964871], [8.661988, 8.68661, 16.741596], [8.717402, 5.84774, 16.741596], [10.1094, 7.267175, 15.518321], [7.26999, 7.267175, 13.663216], [4.43058, 7.267175, 19.819976], [1.591169, 7.267175, 17.964871], [2.983167, 8.68661, 16.741596], [3.038582, 5.84774, 16.741596], [4.43058, 7.267175, 15.518321], [1.591169, 7.267175, 13.663216], [7.325404, 4.428305, 19.819976], [4.485994, 4.428305, 17.964871], [5.877992, 5.84774, 16.741596], [5.933406, 3.00887, 16.741596], [7.325404, 4.428305, 15.518321], [4.485994, 4.428305, 13.663216], [10.220229, 1.589435, 19.819976], [7.380819, 1.589435, 17.964871], [8.772817, 3.00887, 16.741596], [8.828231, 0.17, 16.741596], [10.220229, 1.589435, 15.518321], [7.380819, 1.589435, 13.663216], [1.646584, 4.428305, 19.819976], [10.164815, 4.428305, 17.964871], [0.199171, 5.84774, 16.741596], [0.254586, 3.00887, 16.741596], [1.646584, 4.428305, 15.518321], [10.164815, 4.428305, 13.663216], [4.541408, 1.589435, 19.819976], [1.701998, 1.589435, 17.964871], [3.093996, 3.00887, 16.741596], [3.14941, 0.17, 16.741596], [4.541408, 1.589435, 15.518321], [1.701998, 1.589435, 13.663216], [7.214576, 10.106044, 19.819976], [4.375165, 10.106044, 17.964871], [5.988821, 0.17, 16.741596], [5.822578, 8.68661, 16.741596], [7.214576, 10.106044, 15.518321], [4.375165, 10.106044, 13.663216], [1.535755, 10.106044, 19.819976], [10.053986, 10.106044, 17.964871], [0.31, 0.17, 16.741596], [0.143757, 8.68661, 16.741596], [1.535755, 10.106044, 15.518321], [10.053986, 10.106044, 13.663216]]}, "relaxed": {"symbols": ["S", "W", "S", "S", "W", "S", "S", "W", "S", "S", "W", "S", "S", "W", "S", "S", "W", "S", "S", "W", "S", "S", "W", "S", "S", "W", "S", "S", "W", "S", "S", "W", "S", "S", "W", "S", "S", "W", "S", "S", "W", "S", "S", "W", "S", "I", "Bi", "O", "O", "Bi", "I", "I", "Bi", "O", "O", "Bi", "I", "I", "Bi", "O", "O", "Bi", "I", "I", "Bi", "O", "O", "Bi", "I", "I", "Bi", "O", "O", "Bi", "I", "I", "Bi", "O", "O", "Bi", "I", "I", "Bi", "O", "O", "Bi", "I", "I", "Bi", "O", "O", "Bi", "I"], "cell": [[11.357641, 0.0, 0.0], [-0.221657, 11.355479, 0.0], [0.0, 0.0, 26.891205]], "positions": [[4.108194, 9.336968, 7.001685], [2.818264, 10.600982, 8.577924], [4.108709, 9.329681, 10.138217], [7.154032, 8.577513, 7.006966], [5.861449, 9.844313, 8.572511], [7.151621, 8.583946, 10.146926], [10.195696, 7.821589, 7.008391], [8.906103, 9.087457, 8.57851], [10.196243, 7.820795, 10.154229], [1.880564, 7.065949, 7.0], [0.590856, 8.330763, 8.577627], [1.886163, 7.061239, 10.133393], [4.929421, 6.303745, 7.007128], [3.63641, 7.571374, 8.568948], [4.924535, 6.311131, 10.152], [7.968495, 5.55084, 7.008777], [6.67902, 6.81658, 8.580951], [7.969296, 5.54847, 10.151764], [11.011097, 4.794441, 7.002258], [9.722062, 6.059323, 8.578107], [11.018228, 4.794663, 10.13973], [2.70171, 4.032762, 7.007104], [1.409324, 5.300867, 8.569363], [2.694226, 4.037109, 10.151347], [5.741099, 3.279973, 7.009029], [4.451111, 4.544861, 8.58212], [5.743388, 3.277908, 10.149962], [8.784169, 2.523368, 7.004717], [7.495249, 3.787686, 8.578054], [8.787449, 2.523593, 10.147607], [0.471942, 1.764345, 7.006923], [10.537658, 3.032016, 8.573122], [0.465629, 1.766551, 10.146265], [3.514199, 1.008733, 7.008827], [2.223438, 2.273243, 8.580682], [3.516385, 1.008052, 10.152268], [6.556775, 0.252202, 7.00441], [5.267683, 1.516318, 8.578094], [6.556345, 0.248273, 10.146971], [9.379841, 10.849762, 7.006742], [8.309045, 0.761628, 8.574942], [9.375793, 10.854055, 10.143431], [1.065472, 10.092908, 7.008317], [-0.003399, 0.002437, 8.578313], [1.066165, 10.092577, 10.15446], [10.109922, 7.266761, 19.890971], [7.27106, 7.266154, 18.040411], [8.662222, 8.687343, 16.813528], [8.7168, 5.84787, 16.838716], [10.110346, 7.2679, 15.612286], [7.269171, 7.261296, 13.757885], [4.430971, 7.266744, 19.890986], [1.591877, 7.266437, 18.040101], [2.984254, 8.687552, 16.814165], [3.039363, 5.847605, 16.837572], [4.432571, 7.264766, 15.612956], [1.586705, 7.269904, 13.773726], [7.325873, 4.427924, 19.891205], [4.487557, 4.426692, 18.040546], [5.877183, 5.849664, 16.81346], [5.933616, 3.009554, 16.838382], [7.326823, 4.428179, 15.609471], [4.485881, 4.429144, 13.753775], [10.220912, 1.588809, 19.891051], [7.380841, 1.589343, 18.040145], [8.773896, 3.008514, 16.813637], [8.828441, 0.170735, 16.837186], [10.219989, 1.590101, 15.612313], [7.381271, 1.590397, 13.753896], [1.647049, 4.427885, 19.890995], [10.165177, 4.42797, 18.04009], [0.199608, 5.84789, 16.814134], [0.254816, 3.009086, 16.837369], [1.648796, 4.426651, 15.612892], [10.15679, 4.423685, 13.762839], [4.541769, 1.588931, 19.891188], [1.70285, 1.588526, 18.040404], [3.09371, 3.011012, 16.813447], [3.14999, 0.171324, 16.838725], [4.541254, 1.587882, 15.6097], [1.708705, 1.589617, 13.758863], [7.215169, 10.105373, 19.891049], [4.375528, 10.105527, 18.040113], [5.990562, 0.170459, 16.813838], [5.823248, 8.68711, 16.837381], [7.214193, 10.105933, 15.61234], [4.379369, 10.114474, 13.765122], [1.53619, 10.105518, 19.890939], [10.054225, 10.105747, 18.040381], [0.310736, 0.170953, 16.813461], [0.14357, 8.687386, 16.839277], [1.535157, 10.105268, 15.612587], [10.059918, 10.099366, 13.762766]]}}, "run_times": ["r²SCAN+rVV10 relaxation of a free sheet in VASP, on 10×10 k-points (3 atoms): 177 s on 16 vCPUs (AMD EPYC).", "r²SCAN and HSE06 bands of a free sheet in VASP, on 18×18 k-points (3 atoms): 328 s on 16 vCPUs (AMD EPYC).", "r²SCAN bands of a free sheet with spin–orbit coupling in VASP, on 36×36 k-points (3 atoms): 400 s on 16 vCPUs (AMD EPYC).", "r²SCAN+rVV10 relaxation of a free sheet in VASP, on 8×8 k-points (6 atoms): 801 s on 16 vCPUs (AMD EPYC).", "r²SCAN and HSE06 bands of a free sheet in VASP, on 12×12 k-points (6 atoms): 904 s on 16 vCPUs (AMD EPYC).", "r²SCAN bands of a free sheet with spin–orbit coupling in VASP, on 24×24 k-points (6 atoms): 662 s on 16 vCPUs (AMD EPYC).", "r²SCAN+rVV10 search for the stack's spacing in VASP, on 2×2 k-points (93 atoms): 2,332 s on 60 vCPUs (Intel Xeon).", "r²SCAN+rVV10 relaxation of the stack in VASP, on 2×2 k-points (93 atoms): 2,007 s on 60 vCPUs (Intel Xeon).", "r²SCAN+rVV10 energy and dipole of the stack in VASP, on 2×2 k-points (93 atoms): 1,396 s on 60 vCPUs (AMD EPYC).", "r²SCAN+rVV10 energy and dipole of the stack's lower sheet in VASP, on 2×2 k-points (45 atoms): 398 s on 60 vCPUs (AMD EPYC).", "r²SCAN+rVV10 energy and dipole of the stack's upper sheet in VASP, on 2×2 k-points (48 atoms): 891 s on 60 vCPUs (AMD EPYC)."]}